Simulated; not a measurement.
{"formula": "NH4RbSO4", "space_group": "Pnma", "property": "Bader charges", "method": {"name": "r²SCAN, with Bader's analysis of the density", "program": "our DFT code", "known_error": "In our tests on over 100 crystals, our DFT code's and VASP's mean charges of an element differed by 0.01 e in the median, and by about 0.3 e at most, in perchlorates, where our DFT code's match a calculation with all the electrons."}, "notes": ["A Bader charge is not an oxidation state: in a salt it's usually smaller, and in an alloy it also counts how the atoms share the space.", "Our own script averages the atoms' charges, and gives any maximum of the density on a bond between two like atoms of a non-metal or metalloid to those atoms.", "The remaining notes are on the crystal's structure and ground state.", "The gap in r²SCAN is typically 20 to 30% too narrow, by our tests."], "caution": "The crystal's structure or ground state is in some doubt; see the notes after the results.", "structure": {"cell": {"a": 7.637, "b": 6.092, "c": 10.605}, "sites": [["Rb", "4c", 0.1777, 0.25, 0.104], ["N", "4c", 0.4608, 0.25, 0.8009], ["H", "4c", 0.0801, 0.25, 0.6526], ["H", "4c", 0.4773, 0.25, 0.7056], ["H", "8d", 0.1122, 0.6149, 0.3266], ["S", "4c", 0.2336, 0.25, 0.4293], ["O", "4c", 0.0424, 0.25, 0.4117], ["O", "4c", 0.2783, 0.25, 0.5665], ["O", "8d", 0.1895, 0.5507, 0.8699]], "relaxed_in": "r²SCAN", "starting_structure": "a calculated one from the Alexandria database"}, "values": {"mean_charges_e": {"Rb": 0.9, "N": -1.18, "H": 0.51, "S": 4.04, "O": -1.45}, "mean_basin_volumes_Å3": {"Rb": 25.6, "N": 15.2, "H": 2.5, "S": 3.5, "O": 17.2}}, "ground_state": {"method": "r²SCAN", "program": "our DFT code", "energy_above_hull_meV_per_atom": 4, "magnetic_order": "none"}, "notes_on_the_results": {"notes": ["The remaining notes are on the crystal's structure and ground state.", "The crystal's relaxation moved far from the starting structure."]}, "run_times": {"this_property": ["Our DFT code, r²SCAN single point with Bader charges (44 atoms, 90 k-points): 21 s on 16 vCPUs (Intel Xeon)."]}}